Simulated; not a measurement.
{"material": "amorphous SiO₂/largely crystalline HfO₂ with an oxide layer of 75% Ti and 25% Be", "family": "dipole layers between amorphous silica and largely crystalline hafnia", "design": {"dopant": "Ti", "codopant": "Be", "share": 25}, "added_cations_1e14_per_cm2": {"Be": 1.81, "Ti": 5.44}, "method": "Learned potentials made this structure. NEP89 quenched the two films, and PET-MAD relaxed them, and then, with every mass set to 25 u, melted the middle of the stack at 5000 K, held it at 3200 K for 4.5 ps, cooled it to 1400 K in 9 ps and then to 100 K, and relaxed it. r²SCAN at 500 eV (PAW, Γ point, dipole correction) then relaxed it for up to 12 steps, towards 0.12 eV/Å. Atoms tagged 0 stayed where the potentials put them, and those tagged 2 moved as one body. The undoped stacks' and crystalline oxides' values were calculated beforehand in the DFT code, with the same PAW files. A threshold shift is the vacuum step of a blank, which is the same stack with a layer of HfO₂, less this stack's.", "check_against_measurements": "This method missed its check: for six elements, differences between mean shifts were 0.32 V off, where 0.25 was allowed and predicting no change gives 0.44. That supports a large change's direction, and not its size. The other quantities are unchecked. No measured shift was compared for Be. Measured with Ti alone, in other stacks: about +0.25 V for 1 nm of its oxide (Maeng et al., Applied Physics Letters 96, 082905, 2010).", "limits": "There is no silicon channel, gate metal or fixed charge, and the layer was put at the interface by hand. The potentials have no explicit long-range electrostatics. PET-MAD's energies favour large dipoles more than r²SCAN's do, so it probably exaggerates differences between layers. The slab's free faces can set its gap. The melt's height is fixed by an assumed volume for each oxide, which the added thickness mostly repeats.", "note": "This is one small glass. Its step scatters from glass to glass by 0.6 to 1.2 V, depending on the layer, so only the mean of many is a prediction. A state's shares are as the DFT code divides it among the atoms, and another division would give other shares.", "zero_of_the_shifts": "The blank only adds HfO₂ to HfO₂, which should shift nothing, yet its vacuum step lies 0.26 ± 0.05 V from that of the stack with no layer, for an unknown cause. So the zero of these shifts is unsure by about that much, and those from the blank were mostly more negative than the measured ones. This layer's mean shift is negative from the blank and positive from the stack with no layer, so the calculation doesn't show which way it moves a threshold.", "threshold_shift_of_all_cells_V": {"mean": -0.066, "standard_error": 0.066, "cells": 126, "mean_from_the_stack_with_no_layer": 0.199}, "r2SCAN": {"vacuum_step_hafnia_less_silica_eV": -1.849, "slab_gap_eV": 3.411, "highest_filled_state_shares": {"O": 0.95, "Si": 0.0, "Hf": 0.05, "Ti": 0.0, "Be": 0.0}, "lowest_empty_state_shares": {"O": 0.2, "Si": 0.0, "Hf": 0.03, "Ti": 0.77, "Be": 0.0}, "threshold_shift_V": -0.095, "largest_force_left_eV_per_angstrom": 0.118, "dopants": {"Be": {"effective_coordination_number": 3.04, "oxygen_bond_angstrom": 1.565, "share_of_its_oxygens_on_Si": 0.83, "share_of_its_oxygens_on_Hf": 0.17}, "Ti": {"effective_coordination_number": 4.57, "oxygen_bond_angstrom": 1.886, "share_of_its_oxygens_on_Si": 0.23, "share_of_its_oxygens_on_Hf": 0.64}}, "Si_O_Si_bridges": 43, "oxygens_on_one_Si": 10, "O_O_bonds": 0}, "structure_from_the_learned_potentials": {"cell_angstrom": [10.5, 10.5, 29.0], "elements": "O O O O O Si Si O Si Si Si Si O O O O O O Si O O O Si O Si Si O Si Si O O O O O O Si O O O O Si O O O O Si Si Si O O O Si Si Si O O O O O O O Si O O O Si O O Si Si O O Hf Hf O Hf Hf O Hf O O O O O Hf O O O O Hf O O Hf Hf Hf Hf Hf O Hf O O Hf Hf O O O O O O O O Hf O O Hf O Hf O O O O O Hf O O Hf O O O O O Hf O O O O Hf O Hf O O O Hf O Ti Ti Be O Ti O Ti O O O O O O O O O Ti Ti O O Be O", "tags": "1110001010101101001111000100110001011100111010110101001111011100011100002121211222111211111221211111222121112222222222212111111221222111211212221111111111111111111111", "positions_angstrom": [[7.458, 0.467, 10.369], [1.054, 8.006, 9.636], [0.342, 10.282, 15.013], [3.056, 2.138, 5.535], [9.836, 2.84, 7.828], [6.588, 8.017, 8.784], [8.703, 5.58, 11.568], [6.633, 6.939, 7.58], [2.654, 8.234, 9.547], [5.746, 5.693, 7.092], [6.535, 3.609, 11.222], [9.728, 3.36, 6.273], [9.561, 9.558, 10.626], [7.946, 4.352, 10.822], [7.892, 8.933, 8.63], [1.942, 2.77, 12.183], [4.562, 0.267, 6.702], [6.863, 2.815, 7.768], [6.096, 6.456, 11.625], [9.845, 2.729, 12.004], [8.64, 0.37, 12.72], [6.378, 7.222, 10.212], [1.737, 2.535, 6.368], [1.404, 1.349, 7.445], [3.181, 6.99, 6.948], [0.45, 6.562, 10.054], [0.522, 5.616, 8.777], [4.098, 9.515, 7.569], [9.898, 9.995, 12.15], [3.917, 9.389, 13.378], [2.936, 9.624, 8.72], [5.341, 8.984, 8.458], [10.031, 4.957, 6.398], [0.712, 0.442, 12.124], [1.696, 6.51, 6.547], [0.649, 1.962, 11.514], [3.208, 8.214, 11.076], [4.272, 1.456, 17.841], [3.284, 7.019, 8.582], [5.412, 4.876, 8.454], [5.257, 9.989, 14.049], [0.649, 1.801, 9.899], [5.604, 4.896, 11.625], [1.871, 3.975, 7.137], [6.861, 2.369, 12.2], [6.883, 3.196, 6.173], [1.969, 6.285, 14.729], [1.933, 3.336, 13.708], [3.531, 8.483, 6.446], [1.642, 4.984, 13.67], [0.426, 2.668, 5.413], [3.68, 8.001, 12.614], [5.512, 3.273, 8.568], [0.095, 1.511, 8.4], [9.38, 6.575, 10.51], [7.54, 6.363, 12.433], [1.288, 5.95, 11.261], [9.705, 5.19, 12.815], [6.562, 4.777, 6.043], [6.129, 10.468, 12.767], [10.048, 8.682, 13.065], [8.58, 10.125, 9.478], [9.449, 0.382, 8.302], [4.343, 6.039, 6.368], [8.344, 2.953, 5.565], [7.266, 0.809, 11.982], [5.667, 2.853, 10.087], [5.124, 7.286, 12.551], [0.892, 5.282, 7.238], [4.426, 1.811, 6.326], [4.299, 2.592, 7.749], [5.72, 2.302, 5.478], [7.415, 1.777, 23.157], [0.392, 2.661, 19.463], [2.162, 0.634, 23.577], [0.495, 8.006, 19.325], [3.914, 1.784, 23.157], [5.745, 6.846, 19.706], [8.807, 0.254, 18.06], [2.159, 5.887, 23.585], [0.412, 3.037, 21.578], [9.162, 8.327, 23.526], [7.148, 6.908, 17.533], [0.252, 1.071, 17.92], [3.901, 2.829, 19.455], [5.667, 0.633, 23.58], [0.477, 2.877, 14.363], [5.578, 1.596, 19.943], [2.224, 4.159, 19.873], [7.348, 2.79, 19.509], [9.06, 1.667, 19.61], [0.41, 5.562, 21.77], [3.91, 7.037, 23.154], [2.258, 0.092, 18.126], [9.163, 9.695, 22.048], [5.647, 5.468, 18.176], [7.4, 8.021, 19.441], [5.678, 4.195, 19.862], [9.386, 5.278, 18.106], [9.077, 6.893, 19.42], [9.16, 5.885, 23.587], [0.411, 1.78, 23.157], [5.664, 9.698, 22.052], [8.862, 1.901, 16.337], [5.662, 5.889, 23.584], [2.211, 6.887, 19.622], [2.288, 1.35, 16.394], [9.171, 4.156, 19.874], [7.415, 0.312, 21.759], [5.662, 3.076, 23.532], [9.163, 3.072, 23.54], [2.161, 9.701, 22.048], [2.159, 8.328, 23.52], [0.411, 8.288, 21.567], [7.413, 7.034, 23.157], [0.411, 0.315, 21.762], [9.162, 4.444, 22.065], [7.422, 3.035, 21.578], [5.658, 8.33, 23.526], [7.408, 4.104, 17.877], [3.913, 8.289, 21.568], [2.486, 5.608, 16.046], [2.273, 5.44, 18.084], [4.021, 6.64, 17.923], [2.199, 1.624, 19.507], [0.344, 1.502, 15.862], [0.486, 6.474, 17.898], [7.417, 8.284, 21.57], [3.911, 5.562, 21.771], [7.074, 1.317, 18.063], [3.916, 0.315, 21.764], [5.662, 4.45, 22.062], [2.164, 3.075, 23.532], [4.675, 0.657, 15.0], [6.666, 5.225, 15.412], [8.268, 3.583, 14.223], [0.41, 7.036, 23.154], [5.895, 2.733, 15.92], [3.926, 8.029, 19.464], [9.161, 0.628, 23.578], [9.112, 9.449, 19.674], [7.414, 5.561, 21.77], [2.159, 4.448, 22.061], [3.914, 3.037, 21.575], [7.335, 8.342, 16.233], [10.076, 8.616, 14.901], [9.576, 3.325, 13.382], [0.952, 9.114, 17.767], [8.161, 5.568, 14.653], [9.11, 5.001, 16.117], [7.589, 3.277, 15.98], [6.092, 9.019, 15.077], [4.006, 4.101, 17.868], [2.808, 7.141, 13.65], [8.417, 7.456, 14.967], [4.041, 9.506, 18.058], [0.486, 3.92, 17.924], [0.664, 7.187, 15.046], [5.658, 9.428, 19.987], [3.225, 3.045, 14.58], [4.135, 2.068, 15.9], [5.567, 0.249, 18.598], [7.004, 9.409, 17.925], [8.902, 9.376, 16.394], [0.714, 5.426, 12.489], [2.2, 9.422, 19.947]]}, "structure_after_r2SCAN": {"cell_angstrom": [10.5, 10.5, 29.0], "elements": "O O O O O Si Si O Si Si Si Si O O O O O O Si O O O Si O Si Si O Si Si O O O O O O Si O O O O Si O O O O Si Si Si O O O Si Si Si O O O O O O O Si O O O Si O O Si Si O O Hf Hf O Hf Hf O Hf O O O O O Hf O O O O Hf O O Hf Hf Hf Hf Hf O Hf O O Hf Hf O O O O O O O O Hf O O Hf O Hf O O O O O Hf O O Hf O O O O O Hf O O O O Hf O Hf O O O Hf O Ti Ti Be O Ti O Ti O O O O O O O O O Ti Ti O O Be O", "tags": "1110001010101101001111000100110001011100111010110101001111011100011100002121211222111211111221211111222121112222222222212111111221222111211212221111111111111111111111", "positions_angstrom": [[7.51, 0.516, 10.329], [1.051, 8.05, 9.582], [0.56, 10.287, 14.871], [3.056, 2.138, 5.535], [9.836, 2.84, 7.828], [6.588, 8.017, 8.784], [8.741, 5.57, 11.508], [6.633, 6.939, 7.58], [2.658, 8.24, 9.531], [5.746, 5.693, 7.092], [6.547, 3.614, 11.213], [9.728, 3.36, 6.273], [9.582, 9.552, 10.593], [7.947, 4.363, 10.772], [7.892, 8.933, 8.63], [1.971, 2.818, 12.083], [4.562, 0.267, 6.702], [6.863, 2.815, 7.768], [6.139, 6.462, 11.618], [9.847, 2.698, 11.986], [8.683, 0.35, 12.694], [6.421, 7.215, 10.207], [1.737, 2.535, 6.368], [1.404, 1.349, 7.445], [3.181, 6.99, 6.948], [0.458, 6.611, 10.012], [0.522, 5.616, 8.777], [4.098, 9.515, 7.569], [9.95, 10.003, 12.1], [3.972, 9.458, 13.332], [2.936, 9.624, 8.72], [5.341, 8.984, 8.458], [10.031, 4.957, 6.398], [0.76, 0.453, 12.075], [1.696, 6.51, 6.547], [0.669, 1.978, 11.483], [3.252, 8.248, 11.04], [4.49, 1.496, 17.662], [3.284, 7.019, 8.582], [5.412, 4.876, 8.454], [5.332, 10.053, 13.96], [0.66, 1.818, 9.878], [5.633, 4.907, 11.644], [1.871, 3.975, 7.137], [6.912, 2.384, 12.19], [6.883, 3.196, 6.173], [2.073, 6.306, 14.623], [2.032, 3.401, 13.597], [3.531, 8.483, 6.446], [1.749, 5.038, 13.543], [0.426, 2.668, 5.413], [3.755, 8.068, 12.563], [5.512, 3.273, 8.568], [0.095, 1.511, 8.4], [9.389, 6.607, 10.477], [7.593, 6.333, 12.426], [1.353, 6.047, 11.196], [9.806, 5.142, 12.682], [6.562, 4.777, 6.043], [6.18, 10.46, 12.649], [10.149, 8.675, 12.981], [8.592, 10.124, 9.459], [9.449, 0.382, 8.302], [4.343, 6.039, 6.368], [8.344, 2.953, 5.565], [7.331, 0.831, 11.936], [5.664, 2.862, 10.091], [5.202, 7.347, 12.527], [0.892, 5.282, 7.238], [4.426, 1.811, 6.326], [4.299, 2.592, 7.749], [5.72, 2.302, 5.478], [7.629, 1.808, 22.951], [0.606, 2.683, 19.262], [2.376, 0.664, 23.37], [0.711, 8.035, 19.135], [4.128, 1.814, 22.95], [5.96, 6.865, 19.449], [9.01, 0.296, 17.908], [2.373, 5.918, 23.378], [0.625, 3.068, 21.372], [9.376, 8.357, 23.32], [7.393, 7.014, 17.37], [0.458, 1.089, 17.745], [4.117, 2.872, 19.248], [5.88, 0.664, 23.374], [0.588, 2.965, 14.284], [5.786, 1.617, 19.77], [2.434, 4.186, 19.658], [7.543, 2.833, 19.328], [9.264, 1.707, 19.421], [0.623, 5.593, 21.564], [4.124, 7.068, 22.948], [2.475, 0.103, 17.948], [9.376, 9.725, 21.841], [5.854, 5.499, 17.843], [7.605, 8.05, 19.254], [5.866, 4.224, 19.614], [9.589, 5.313, 17.943], [9.283, 6.925, 19.246], [9.374, 5.916, 23.381], [0.625, 1.81, 22.951], [5.877, 9.729, 21.845], [9.07, 1.9, 16.15], [5.876, 5.92, 23.377], [2.442, 6.926, 19.435], [2.495, 1.404, 16.238], [9.382, 4.189, 19.688], [7.628, 0.342, 21.553], [5.875, 3.106, 23.325], [9.377, 3.102, 23.333], [2.375, 9.731, 21.842], [2.372, 8.359, 23.314], [0.625, 8.319, 21.361], [7.626, 7.065, 22.95], [0.625, 0.346, 21.555], [9.375, 4.475, 21.858], [7.635, 3.065, 21.372], [5.872, 8.36, 23.32], [7.635, 4.134, 17.717], [4.126, 8.32, 21.362], [2.645, 5.592, 15.89], [2.486, 5.474, 17.911], [4.224, 6.663, 17.698], [2.415, 1.658, 19.302], [0.569, 1.514, 15.702], [0.698, 6.487, 17.744], [7.63, 8.314, 21.364], [4.125, 5.592, 21.565], [7.28, 1.391, 17.867], [4.129, 0.346, 21.558], [5.876, 4.48, 21.856], [2.378, 3.105, 23.325], [4.844, 0.783, 14.872], [6.597, 5.444, 15.518], [8.266, 3.722, 14.116], [0.624, 7.067, 22.947], [6.074, 2.835, 15.8], [4.163, 8.041, 19.253], [9.374, 0.659, 23.371], [9.337, 9.482, 19.489], [7.628, 5.592, 21.564], [2.373, 4.478, 21.854], [4.128, 3.068, 21.368], [7.481, 8.428, 16.084], [10.241, 8.648, 14.804], [9.625, 3.48, 13.278], [1.165, 9.129, 17.564], [8.058, 5.656, 14.623], [9.15, 5.045, 15.971], [7.814, 3.243, 15.891], [6.172, 9.083, 14.978], [4.195, 4.1, 17.611], [2.892, 7.207, 13.589], [8.517, 7.503, 14.832], [4.261, 9.536, 17.865], [0.653, 3.924, 17.71], [0.755, 7.164, 14.973], [5.866, 9.45, 19.791], [3.357, 3.119, 14.423], [4.307, 2.203, 15.774], [5.778, 0.297, 18.418], [7.21, 9.491, 17.77], [9.075, 9.427, 16.23], [0.795, 5.469, 12.397], [2.403, 9.457, 19.742]]}, "run_times": ["melt and quench of 2 cells with the learned potential PET-MAD, 64 runs (166 atoms): 2,324 to 5,666 s each on 4 vCPUs (AMD EPYC, Intel Xeon).", "r²SCAN relaxation, 128 runs (166 atoms): 115 to 806 s each on 16 vCPUs (AMD EPYC, Intel Xeon).", "HSE06 single point, 4 runs (166 atoms): 637 to 804 s each on 16 vCPUs (AMD EPYC, Intel Xeon)."]}